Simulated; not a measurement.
{"formula": "BeHCl", "space_group": "Cmc2_1", "property": "electric field gradients and quadrupole couplings", "method": {"name": "r²SCAN+rVV10", "program": "dft", "known_error": "In our tests on 74 crystals, 83 quadrupole couplings of various elements lay typically 10% from the measured ones, and within 25% four times in five, though small ones can be far off."}, "notes": ["The gradients are for atoms at rest. Vzz is the tensor's principal value of largest size. A coupling is the size of eQVzz/h, for the isotope's tabulated quadrupole moment Q (Stone, IAEA, INDC(NDS)-0833, 2021).", "Our tests had no ²H.", "The remaining notes are on the crystal's structure and ground state.", "The gap in r²SCAN+rVV10 is typically 20 to 30% too narrow, by our tests."], "caution": "Some of these results are doubtful; see the notes after them.", "values": {"sites": {"Be": {"Vzz_1e21_V_per_m2": -0.24, "asymmetry": 0.98, "isotope": "9Be", "quadrupole_coupling_size_MHz": 0.309, "highest_NQR_line_MHz": 0.178}, "H": {"Vzz_1e21_V_per_m2": 1.48, "asymmetry": 0.29, "isotope": "2H", "quadrupole_coupling_size_MHz": 0.102, "highest_NQR_line_MHz": 0.084}, "Cl": {"Vzz_1e21_V_per_m2": -10.5, "asymmetry": 0.82, "Vzz_axis": "at 89° to its shortest bond (to Be)", "isotope": "35Cl", "quadrupole_coupling_size_MHz": 20.7, "highest_NQR_line_MHz": 11.4}}}, "structure": {"cell": {"a": 3.264, "b": 12.705, "c": 4.104}, "sites": [["Be", "4a", 0, 0.0597, 0], ["H", "4a", 0, 0.0403, 0.3434], ["Cl", "4a", 0, 0.3525, 0.3955]], "relaxed_in": "r²SCAN+rVV10", "starting_structure": "a calculated one from the Alexandria database"}, "ground_state": {"method": "r²SCAN+rVV10", "program": "dft", "energy_above_hull_meV_per_atom": 0, "magnetic_order": "none"}, "notes_on_the_results": {"notes": ["By Löwdin's projections, Cl's p orbital along the axis of Vzz holds 1.89 electrons, and the two across it 1.69 each on average. These counts move charge from anions to cations, so they compare only between sites with like neighbours, and to about 0.03 electron. In our tests an imbalance of under 0.2 electron followed the gradient poorly.", "Where the asymmetry is near 1, Vzz's sign and axis say little."]}, "run_times": {"this_property": ["r²SCAN+rVV10 single point with electric field gradients (6 atoms, 450 k-points): 8 s on 4 vCPUs (Intel Xeon).", "r²SCAN+rVV10 single point (6 atoms, 450 k-points): 12 s on 4 vCPUs (Intel Xeon).", "Together these used 80 vCPU-seconds."]}}